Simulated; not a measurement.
{"formula": "MnNiRhGe", "space_group": "I-4m2", "property": "magnetocrystalline anisotropy and orbital moments", "method": {"name": "r²SCAN with spin–orbit coupling, in the projected form, by second variation, summed by tetrahedra", "program": "dft", "known_error": "On 20 ferromagnetic metals in our tests, given their measured structures and orders, it had the measured easy direction for 16 and the anisotropy constant within a factor of two for 10, but another order can reverse its sign. r²SCAN has no unique form for spins that can tilt. On 60 random magnets with small cells, in the DFT code but with smearing, older PAW data and coarser k-meshes, the spin–orbit part in its multicollinear form, which we trust less, differed from the projected form's by a median of 21%, and had the other sign for 6. In the projected form, second variation came within 10% of self-consistent runs for 56 of the 58 of those that had both."}, "notes": ["The anisotropy field is 2K/M, the magnetic hardness is √(K/μ₀M²), and the bound on the energy product is for a coercivity as large as that field.", "The anisotropy is for 0 K, and includes the dipolar energy. We haven't tested the orbital moments against measurements.", "The remaining notes are on the crystal's structure and ground state.", "r²SCAN can give a metal moments that are too large, or that the real one lacks, and can choose the wrong order."], "structure": {"cell": {"a": 3.888, "c": 6.846}, "sites": [["Mn", "2a", 0, 0, 0], ["Ni", "2c", 0, 0.5, 0.25], ["Rh", "2d", 0, 0.5, 0.75], ["Ge", "2b", 0, 0, 0.5]], "relaxed_in": "r²SCAN", "starting_structure": "a calculated one from the Alexandria database"}, "values": {"anisotropy_constant_MJ_per_m3": 0.25, "anisotropy_energy_meV_per_magnetic_atom": 0.079, "easy_axis": "c", "direction_is_clear_of_the_k_point_error": true, "anisotropy_field_T": 0.63, "magnetic_hardness_parameter": 0.56, "bound_on_the_energy_product_kJ_per_m3": 195, "spin_magnetisation_T": 0.99, "orbital_moments_μB": {"spins along c": {"Mn": 0.025, "Ni": 0.031}, "spins along a": {"Mn": 0.02, "Ni": 0.018}}}, "ground_state": {"method": "r²SCAN", "program": "dft", "energy_above_hull_meV_per_atom": 38, "magnetic_order": "ferromagnetic"}, "notes_on_the_results": {"notes": ["Spin–orbit coupling is added to the collinear state by second variation. In r²SCAN the spin moments within atomic spheres are Mn 3.72, Ni 0.46, Rh 0.25, Ge −0.05 μB. The magnetic atoms are taken to be those of Mn.", "The easy axis is c. Spins at right angles to it, along a, cost 0.079 meV per magnetic atom more, so K = 0.246 MJ/m³, to within about 0.062 from the k-points and how they are summed.", "In meV per magnetic atom, the energy along a less that along c is made of +0.075 from spin–orbit coupling in second variation with smearing, −0.003 from removing the smearing and +0.007 from the dipolar fields between the atoms (without a sample's shape). Half the change in each element's spin–orbit energy is Mn −0.050, Ni −0.025, Rh +0.172, Ge −0.035. That splits what two elements cause together equally between them, and would add up to the first part if second order were exact.", "Orbital moments are means over a site's atoms, projected on orthogonalised (Löwdin) atomic orbitals, in second variation, and positive where parallel to the atom's spin.", "The dipolar part is summed over the spin density of the run without spin–orbit coupling. It leaves out each atom's field on itself, taking an atom to be all the points that lie nearest to it.", "In its projected form, r²SCAN sees the spin density only along the direction that is being tested, so a tilt of the spins away from that direction has no exchange field.", "The finest k-mesh has 23,328 points. The directions' energies are summed on it by tetrahedra, which have no smearing but converge more slowly with the k-mesh. The density, the spin and orbital moments and the elements' shares have a Gaussian smearing of 0.1 eV. The PAW data and the cutoff, of 528 eV, are the defaults of the DFT code."]}, "run_times": {"this_property": ["r²SCAN single point (4 atoms, 864 k-points, spin-polarised): 14 s on 4 vCPUs (Intel Xeon).", "NumPy and SciPy, dipolar sum over the spin density: 1 s on 4 vCPUs (Intel Xeon).", "r²SCAN single point with force-theorem magnetic anisotropy, continued from the converged state, 2 runs (4 atoms, 864 k-points, spin-polarised): 2.1 min (6,912-point k-mesh for the non-self-consistent bands) and 4.5 min (23,328-point k-mesh for the non-self-consistent bands) on 4 vCPUs (Intel Xeon).", "Together these used 27 vCPU-minutes."]}}